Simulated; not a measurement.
{"formula": "CuAsO4", "space_group": "C2/m", "property": "point defect", "of": {"defect": "As vacancy"}, "method": {"name": "HSE06 supercell at one k-point, with the atoms held where r²SCAN+rVV10 left them after a search in PBEsol, and corrected for its size", "program": "VASP 6.6.1, with our DFT code for the band gap and the permittivities, and pydefect 0.10.1 for the correction"}, "notes": ["Charges from +1 to −5 were calculated, in a supercell of 72 atoms whose images lie 9.6 Å apart. There, at one mean-value k-point, away from Γ, VASP relaxed 64 defect structures with PBEsol, and then, with r²SCAN+rVV10, the best at each charge that the defect held. A relaxation stops, often at its first step in the second functional, once it is predicted to gain under 4 meV more in the first or 8 meV in the second, and that gain is counted. One that runs out of steps may have up to 50 meV left. The size correction (after Kumagai and Oba) uses a static permittivity of 4.5 to 18.0 by axis.", "Each charge's spin was chosen at a k-point that splits degenerate levels, and in PBEsol unless another came close there, so a higher one may be the true one. Only the nearest neighbours are listed, so longer bonds may be left out.", "The remaining notes are on the crystal's structure and ground state.", "In our tests on oxides and fluorides of Cu or Ag that is beyond divalent, the gap in r²SCAN+rVV10 was typically 45 to 65% narrower than HSE06's, which may itself be too wide."], "caution": "Some of these results are doubtful; see the notes after them.", "values": {"host_band_gap_eV": 2.15, "stable_charges": [1, 0, -1, -2], "further_charges_may_be_stable": true, "transition_levels": [{"charges": "+1/0", "above_valence_band_eV": 0.83, "below_conduction_band_eV": 1.32}, {"charges": "0/-1", "above_valence_band_eV": 1.04, "below_conduction_band_eV": 1.11}, {"charges": "-1/-2", "above_valence_band_eV": 1.8, "below_conduction_band_eV": 0.35}]}, "structure": {"cell": {"a": 9.242, "b": 2.711, "c": 5.917, "beta": 122.2}, "sites": [["Cu", "2a", 0, 0, 0], ["As", "2d", 0, 0.5, 0.5], ["O", "4i", 0.1514, 0, 0.586], ["O", "4i", 0.4394, 0, 0.1384]], "relaxed_in": "r²SCAN+rVV10", "starting_structure": "a calculated one from the Alexandria database"}, "ground_state": {"method": "r²SCAN+rVV10", "program": "our DFT code", "energy_above_hull_meV_per_atom": 95, "magnetic_order": "none"}, "notes_on_the_results": {"notes": ["VASP then ran HSE06 on four of the defect's structures and on the perfect cell, with the atoms held. Those are the states that were stable in r²SCAN or might become so, and the hybrid hasn't tested any other charge. The valence-band top is the perfect cell's highest level, moved by r²SCAN's step from its k-point to the true top, and the gap of 2.1 eV is HSE06's by our DFT code.", "As the Fermi level rises through the gap, the defect's charge goes from +1 to 0, then −1, then −2. (+1/0) lies 0.83 eV above the valence-band top and 1.32 eV below the conduction-band bottom. (0/−1) lies 1.04 eV above the valence-band top and 1.11 eV below the conduction-band bottom. (−1/−2) lies 1.80 eV above the valence-band top and 0.35 eV below the conduction-band bottom.", "Counting from the valence-band top, the study from r²SCAN+rVV10's energies, in the same gap, has (+1/0) at 0.90 eV; (0/−1) at 1.58 eV.", "At a charge of −2, with one unpaired electron and 45% of the atoms' spin on two Cu and one O, one O atom nearby moves 1.8 Å, into the empty site, and then has 2 O at 1.40 to 1.46 Å. At a charge of −1, with two unpaired electrons and 56% of the atoms' spin on three O, one O atom nearby moves 1.5 Å, and then has 1 O at 1.23 Å. At a charge of 0, with one unpaired electron and 69% of the atoms' spin on two O, one O atom nearby moves 1.6 Å, and then has 1 O at 1.23 Å. At a charge of +1, one O atom nearby moves 2.1 Å, into the empty site, and then has 2 O at 1.40 to 1.43 Å.", "At a charge of −1, HSE06 leaves a force of 2.0 eV/Å, net of any in the perfect cell, on an atom, so that state might gain up to some tenths of an eV by relaxing.", "At a charge of −1 at least one starting structure didn't settle, or rearranged the whole cell, and is left out. At a charge of −3 or above, the vacancy's holes can bond the anions around it in many ways. So further starting structures brought those anions together, or moved one towards the empty site. The most promising new structures, if any, were also relaxed in r²SCAN+rVV10, and count where it finds them clearly lower. A still lower one isn't ruled out.", "The study in r²SCAN has these doubts, which the hybrid hasn't tested. With the Fermi level at the valence-band top, Cu on As's site and a distant vacancy of Cu together cost 0.6 eV less, so there this vacancy may turn into such a pair.", "The charge 0 is stable by only 0.11 eV, which is within this method's error, so it may not be stable at all. In the study in r²SCAN, the last electron at a charge of −2 is bound hardly more deeply, if at all, than one that traps itself in the perfect crystal, which gains perhaps 0.22 eV with its self-interaction avoided. So it may belong or pass to the host, and that charge may not be stable.", "The remaining notes are on the crystal's structure and ground state.", "Another structure of this formula, one built by analogy with a form of AuAsO₄, in space group C2/c, lies 16 meV per atom below the crystal."], "on_the_method": {"known_error": "This sort of defect wasn't checked systematically, but donors' levels deeper than 0.1 eV were 0.3 eV from measured ones on average, and anion vacancies' 0.5 eV."}}, "run_times": {"this_property": ["Our DFT code, r²SCAN single point, 2 runs (6 atoms): 6 s (144 k-points) and 8 s (675 k-points) on 4 vCPUs (AMD EPYC).", "Our DFT code, r²SCAN single point with band energies, 3 runs (6 atoms, 400 k-points): from 7 s (bands at 33 k-points) to 16 s (bands at 498 k-points) on 4 vCPUs (AMD EPYC), summing to 31 s.", "Our DFT code, HSE06 single point with band energies (6 atoms, 240 k-points, bands at 5 k-points): 69 s on 16 vCPUs (AMD EPYC).", "Our DFT code, r²SCAN single point with band energies (6 atoms, 288 k-points, bands at 4 k-points): 8 s on 4 vCPUs (AMD EPYC).", "Our DFT code, r²SCAN DFPT Γ-point phonons, permittivity and Born charges with their ground state (6 atoms, 400 k-points, further k-points of its own for the field's response): 18 s on 16 vCPUs (AMD EPYC).", "pydefect, finite-size charge corrections, 73 runs: 2 to 4 s each on 4 vCPUs, summing to 3.2 min.", "Its runs, timed or not, include those on the perfect crystal, and the semilocal search for the defect's structures."]}}